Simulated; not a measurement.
{"material": "amorphous Fe₇₀B₂₅Ni₅", "nominal_atomic_percent": {"B": 25.0, "Fe": 70.0, "Ni": 5.0}, "how_its_cells_were_made": "The learned potential PET-OMat-S 1.0 cooled 4 melts of about 100 atoms (starting temperature 2400 to 2500 K) at 66 to 69 K/ps, with its pressure corrected to DFT's, to 45% of their starting temperature, and then to 300 K in a few ps. VASP, in r²SCAN at one k-point, with collinear spin from a ferromagnetic start, then relaxed each glass's atoms and volume at 0 K. So fast a quench leaves more disorder than a real glass has, and the composition may really crystallise or unmix.", "cell": "Number 1 of 4. One cell's values scatter about the glass's.", "atoms_in_the_cell": {"B": 24, "Fe": 68, "Ni": 5}, "structure": {"method": "A learned potential's quench, relaxed in r²SCAN by VASP.", "cubic_cell_side_angstrom": 9.961, "positions_angstrom": {"B": [[6.05, 0.62, 5.1], [5.33, 6.6, 1.53], [9.61, 0.34, 1.69], [1.96, 2.18, 8.84], [8.31, 0.07, 8.79], [3.2, 0.29, 1.5], [4.69, 3.77, 6.84], [7.61, 7.89, 3.08], [0.57, 5.16, 8.19], [4.3, 3.68, 3.61], [0.69, 3.17, 2.0], [7.0, 4.91, 3.69], [3.05, 6.42, 5.35], [3.0, 0.21, 5.73], [0.55, 7.39, 3.36], [8.23, 8.09, 6.53], [4.41, 3.52, 0.51], [4.46, 0.31, 2.77], [7.88, 2.5, 6.89], [5.4, 1.24, 8.14], [0.86, 7.64, 0.35], [8.12, 1.33, 2.54], [8.84, 9.47, 5.52], [4.88, 7.87, 0.25]], "Fe": [[7.68, 4.16, 0.11], [5.56, 4.49, 2.02], [8.31, 3.62, 2.64], [4.14, 2.19, 2.1], [0.07, 7.45, 5.56], [1.58, 1.49, 0.98], [9.68, 9.36, 7.36], [8.85, 6.06, 3.82], [6.43, 2.23, 1.15], [0.26, 5.16, 2.06], [7.34, 0.24, 6.91], [9.86, 1.59, 8.64], [0.16, 3.57, 4.31], [0.22, 9.55, 9.83], [6.16, 9.28, 8.9], [3.05, 4.13, 5.51], [0.82, 3.72, 9.82], [6.45, 6.37, 9.41], [2.73, 8.69, 0.12], [4.82, 9.77, 6.77], [7.8, 0.13, 0.79], [1.3, 3.31, 7.24], [4.2, 5.71, 0.11], [6.64, 8.15, 1.28], [4.27, 1.75, 4.68], [2.66, 4.26, 1.39], [1.87, 1.91, 5.36], [7.91, 3.8, 5.26], [1.92, 0.31, 7.68], [0.93, 9.67, 5.11], [1.98, 6.0, 9.55], [6.29, 2.68, 3.64], [8.73, 6.4, 7.64], [8.92, 9.33, 3.45], [3.78, 1.6, 9.67], [4.02, 8.26, 2.24], [2.04, 6.73, 1.87], [9.44, 5.92, 9.88], [4.51, 9.15, 4.51], [5.16, 0.04, 0.86], [9.27, 7.71, 1.73], [6.76, 4.65, 7.4], [9.1, 2.26, 0.83], [1.48, 5.65, 4.26], [4.47, 5.69, 7.39], [7.36, 6.25, 5.55], [8.0, 1.32, 4.66], [0.28, 1.47, 3.26], [3.6, 1.98, 7.19], [6.93, 8.67, 5.0], [3.13, 4.03, 8.57], [8.3, 8.0, 9.32], [8.95, 3.78, 8.11], [6.45, 0.02, 3.0], [1.01, 7.68, 8.21], [5.42, 3.29, 8.76], [6.39, 7.59, 7.3], [6.01, 6.81, 3.47], [9.67, 1.81, 6.19], [2.59, 0.51, 3.5], [1.31, 9.09, 2.11], [2.3, 3.13, 3.37], [9.83, 5.05, 6.08], [6.0, 2.29, 6.37], [7.29, 1.89, 8.79], [4.02, 7.8, 8.31], [3.79, 5.77, 3.34], [7.56, 6.0, 1.74]], "Ni": [[2.71, 8.25, 6.39], [2.37, 7.9, 4.06], [2.01, 5.89, 6.96], [4.85, 7.11, 5.51], [5.44, 4.62, 5.05]]}}, "density": {"method": "The volume that VASP's r²SCAN gave after the learned potential's quench.", "known_error": "Against 31 measured amorphous metals it was 3% high on average, and its root-mean-square error in a change was 9%.", "g_per_cm3": 7.31}}